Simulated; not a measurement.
{"formula": "K5Np2F12", "space_group": "P-1", "property": "Bader charges", "method": {"name": "r²SCAN+U (U = 1 eV on Np), with Bader's analysis of the density", "program": "our DFT code", "known_error": "In our tests on over 100 crystals, our DFT code's and VASP's mean charges of an element differed by 0.01 e in the median, and by about 0.3 e at most, in perchlorates, where our DFT code's match a calculation with all the electrons."}, "notes": ["A Bader charge is not an oxidation state: in a salt it's usually smaller, and in an alloy it also counts how the atoms share the space.", "Our own script averages the atoms' charges, and gives any maximum of the density on a bond between two like atoms of a non-metal or metalloid to those atoms.", "Electrons between the atoms, as in an electride, count as an atom's unless the density has a maximum there.", "The values leave out spin–orbit coupling.", "The remaining notes are on the crystal's structure and ground state.", "The ground state's moments on neptunium are the spins alone, without the orbital moments that spin–orbit coupling brings. The real moments on neptunium, and their order, may be quite different, or they may vanish.", "An order of f orbitals can distort a crystal far more here than it really does.", "r²SCAN+U can choose the wrong magnetic order, or give one to a crystal that really has none."], "caution": "The crystal's structure or ground state is in some doubt; see the notes after the results.", "structure": {"cell": {"a": 6.634, "b": 7.371, "c": 8.204, "alpha": 63.97, "beta": 85.25, "gamma": 73.89}, "sites": [["K", "1a", 0, 0, 0], ["K", "2i", 0.0278, 0.7036, 0.5655], ["K", "2i", 0.4904, 0.5076, 0.2351], ["Np", "2i", 0.4871, 0.0034, 0.2498], ["F", "2i", 0.2464, 0.8211, 0.2812], ["F", "2i", 0.2504, 0.3023, 0.2075], ["F", "2i", 0.3014, 0.3336, 0.5729], ["F", "2i", 0.3183, 0.7719, 0.9073], ["F", "2i", 0.3278, 0.9341, 0.5442], ["F", "2i", 0.3361, 0.1535, 0.9433]], "relaxed_in": "r²SCAN+U (U = 1 eV on Np)", "starting_structure": "a calculated one from the Alexandria database"}, "values": {"mean_charges_e": {"K": 0.9, "Np": 2.6, "F": -0.81}, "mean_basin_volumes_Å3": {"K": 19.7, "Np": 16.6, "F": 16.1}}, "ground_state": {"method": "r²SCAN+U", "program": "our DFT code", "energy_above_hull_meV_per_atom": 48, "magnetic_order": "ferromagnetic", "kind_of_order_is_decided_in_this_method": false}, "notes_on_the_results": {"notes": ["The basins leave out 6% of the cell, where the density is under 0.001 electrons per bohr³.", "The remaining notes are on the crystal's structure and ground state.", "The crystal's relaxation moved far from the starting structure.", "The crystal's relaxation began in space group C2/m with 19 atoms in the primitive cell, and didn't keep that symmetry.", "The magnetic order is undecided, since the lowest states are too close to rank with confidence.", "The crystal comes out as a metal with its U, which suits insulators: a U favours moments, and an order of charges or orbitals that would open a gap can be missed."]}, "run_times": {"this_property": ["Our DFT code, r²SCAN+U single point with Bader charges (19 atoms, 288 k-points, spin-polarised): 4.0 min on 16 vCPUs (Intel Xeon)."]}}